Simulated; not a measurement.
{"formula": "NpSbTe4", "space_group": "C2/m", "property": "magnetic ground state among collinear orders", "method": {"name": "r²SCAN+rVV10", "program": "dft", "known_error": "On compounds of Ce, Yb and the actinides in our tests, it told rightly whether a magnet has a net moment or is an antiferromagnet in 29 of 41, and gave moments to 30 of 43 that have no magnetic order."}, "notes": ["The moments are spins alone, and a site's is that within a sphere whose radius is about 0.4 of its atom's shortest bond.", "A label such as Te1 counts that element's sites, in the structure's order.", "The values with spin–orbit coupling rest on a further run, with no atom moved and the spins started along c. All the others leave it out. A small change in an actinide's spin doesn't show that the coupling matters little.", "A partly filled 5f shell has several states in r²SCAN, and a calculation can end in one that is up to 0.1 eV per atom above the lowest, with another gap and another ranking of the magnetic orders. In our tests, r²SCAN's volumes for metals with moments on uranium, plutonium or americium ran from 6% too small to 15% too large.", "The moments on neptunium are the spins alone, without the orbital moment, which opposes the spin and is usually as large or larger. The real moments on neptunium, and their order, may be quite different, and in many such metals they vanish.", "The fillings of the 5f orbitals in these states weren't compared, so some of the difference between them may not be a coupling of the spins.", "DFT can miss strong correlation in the 5f bands of neptunium, so the real states at the Fermi level may be quite different.", "r²SCAN+rVV10 can give a metal moments that are too large, or that the real one lacks, and can choose the wrong order."], "caution": "Some of these results are doubtful; see the notes after them.", "values": {"magnetic_order": "antiferromagnetic", "kind_of_order_is_decided_in_this_method": true, "net_moment_μB_per_formula_unit": 0.0, "site_moments_μB": {"Np": [3.29, -3.29], "Te1": [0.08, -0.08]}, "with_spin_orbit": {"sizes_of_spin_moments_μB": {"Np": 3.09}}, "without_it_on_the_same_k_points": {"sizes_of_spin_moments_μB": {"Np": 3.29}}}, "structure": {"cell": {"a": 15.416, "b": 4.198, "c": 7.498, "beta": 120.34}, "sites": [["Np", "2a", 0, 0, 0], ["Sb", "2d", 0, 0.5, 0.5], ["Te", "4i", 0.136, 0, 0.8078], ["Te", "4i", 0.368, 0, 0.6918]], "relaxed_in": "r²SCAN+rVV10", "starting_structure": "a guess, made by putting other elements into a known structure and scaling its cell"}, "ground_state": {"method": "r²SCAN+rVV10", "program": "dft", "energy_above_hull_meV_per_atom": 202}, "notes_on_the_results": {"notes": ["By their coarse meshes of k-points, the list's energies can be several meV off.", "Spins are opposed in all of the Np–Np pairs at 4.20 Å. The spins form alternating (1 1 −1) layers, 3.7 Å apart.", "This is the lowest state found from ten collinear starts. The list's distances and energies, per Np, are from rougher runs with fewer k-points, on the structure to which parallel spins first relaxed. With the two compared states relaxed and with the full k-points, this state lies 189 meV per Np below parallel spins. The list leaves out further states, from +111 up.", "This order ends lower than in the list, after a relaxation that strains the crystal by up to 2.5%."]}}